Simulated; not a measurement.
{"formula": "Ca4MgAl2Si3O14", "space_group": "P1", "property": "orbital make-up of the electronic states", "method": {"name": "r²SCAN, with Löwdin's projections of the states", "program": "our DFT code", "known_error": "In our tests on 61 crystals, our DFT code and VASP agreed within 0.05 eV on a centre and 1 point on a share nine times in ten, but another choice of orbitals often changes a share by 10 to 60% of itself, and typically moves a centre by 0.1 eV, or by 0.3 for an early metal's d and 0.7 for a metal's p."}, "notes": ["Our DFT code projects the states on free atoms' orbitals, made orthogonal by Löwdin's method, and our own script averages over energy, so counts and shares are approximate.", "A shell's centre is the mean energy of the middle 80% of its filled states, over all its element's atoms, and its marks are the means around their 10% and 90% points. Its count includes its share of the bonds, so a formally empty shell has one too.", "What a shell has below the lowest energy that is counted, as in the 2s bands of N, O and F, is left out, so its count can be short.", "Energies are from the valence-band top, and states are counted down to −12 eV. A shell may have gaps between its marks, so its centre is a mean and needn't be a level. Weight in a distant band can pull a mark far out, and the centre too.", "The shares of the highest filled and the lowest empty state are means over any states that are degenerate with them. Those within 0.3 eV can differ, since a flatter band nearby can outweigh that state.", "The empty d shell of Ca is projected on for the shares, and not for the counts.", "The d shell of Ca is wide enough to take in part of the neighbours' states, so its weight in the filled states can be too high.", "The remaining notes are on the crystal's structure and ground state.", "The gap in r²SCAN is typically 20 to 30% too narrow, by our tests."], "caution": "Some of these results are doubtful; see the notes after them.", "values": {"filled_shells": {"Al 3p": {"electrons_per_atom": 0.7, "centre_eV": -3.19, "lower_mark_eV": -5.3, "upper_mark_eV": -1.2}, "Si 3p": {"electrons_per_atom": 0.9, "centre_eV": -4.03, "lower_mark_eV": -6.0, "upper_mark_eV": -1.9}, "O 2p": {"electrons_per_atom": 5.3, "centre_eV": -2.24, "lower_mark_eV": -5.0, "upper_mark_eV": -0.6}}, "shares_within_0.3_eV_of_the_valence_band_top_percent": {"O 2p": 94, "Ca 3d": 3, "Al 3p": 1, "the rest": 2}, "shares_within_0.3_eV_of_the_conduction_band_bottom_percent": {"Ca 3d": 10, "O 2p": 5, "Al 3p": 1, "Si 3p": 1, "the rest": 82}, "shares_of_the_highest_filled_state_percent": {"O 2p": 94, "Ca 3d": 3, "Al 3p": 1, "the rest": 2}, "shares_of_the_lowest_empty_state_percent": {"Ca 3d": 9, "O 2p": 3, "Si 3p": 1, "the rest": 87}}, "structure": {"cell": {"a": 5.023, "b": 7.742, "c": 7.777, "alpha": 90.12, "beta": 89.68, "gamma": 89.62}, "sites": [["Ca", "1a", 0, 0, 0], ["Ca", "1a", 0.0238, 0.3421, 0.332], ["Ca", "1a", 0.0233, 0.849, 0.5247], ["Ca", "1a", 0.0347, 0.5292, 0.8442], ["Mg", "1a", 0.5222, 0.1776, 0.6641], ["Al", "1a", 0.5291, 0.6765, 0.1741], ["Al", "1a", 0.5688, 0.8137, 0.8133], ["Si", "1a", 0.4626, 0.0313, 0.3042], ["Si", "1a", 0.4741, 0.3224, 0.0303], ["Si", "1a", 0.585, 0.5349, 0.5222], ["O", "1a", 0.2275, 0.8096, 0.8139], ["O", "1a", 0.266, 0.5389, 0.5169], ["O", "1a", 0.3056, 0.0904, 0.477], ["O", "1a", 0.3316, 0.2924, 0.8483], ["O", "1a", 0.3312, 0.4989, 0.1093], ["O", "1a", 0.3242, 0.8483, 0.2467], ["O", "1a", 0.3469, 0.168, 0.1556], ["O", "1a", 0.7083, 0.6628, 0.6683], ["O", "1a", 0.7283, 0.6058, 0.3442], ["O", "1a", 0.7257, 0.7455, 0.0046], ["O", "1a", 0.7294, 0.3513, 0.5545], ["O", "1a", 0.7383, 0.9995, 0.7567], ["O", "1a", 0.7804, 0.0276, 0.3053], ["O", "1a", 0.792, 0.3239, 0.039]], "relaxed_in": "r²SCAN", "starting_structure": "a calculated one from the Materials Project"}, "ground_state": {"method": "r²SCAN", "program": "our DFT code", "energy_above_hull_meV_per_atom": 35, "magnetic_order": "none"}, "notes_on_the_results": {"notes": ["The rest of the states lies in shells that aren't named, such as most elements' outer s, or in no orbital, as between the atoms. At the conduction-band bottom it is so large that the named shells are a poor description. Most metals' empty p shells aren't projected on, so their neighbours' counts and shares take in part of that weight."]}, "run_times": {"this_property": ["Our DFT code, r²SCAN single point with density of states, 2 runs (24 atoms, 80 k-points, 539-point k-mesh for the density of states): 1.7 to 2.7 min each on 16 vCPUs (AMD EPYC).", "Of these, the runs added for the analysis of the shells (methods run: r²SCAN) used 27 vCPU-minutes.", "Of these, the runs added for the analysis of the band edges (methods run: r²SCAN) used 43 vCPU-minutes.", "A calculation may also rest on runs that weren't added for it."]}}